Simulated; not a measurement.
{"formula": "Zn2NF", "space_group": "Pna2_1", "property": "Seebeck coefficient against doping and temperature", "of": {"carriers": "electrons"}, "method": {"name": "Boltzmann equation at a constant relaxation time, on HSE06's bands with spin–orbit coupling, as our own script fitted them to its levels and r²SCAN's", "program": "The DFT code and BoltzTraP2 26.3.1", "known_error": "In our only tests with gaps over 1 eV in r²SCAN, on three oxides and TiCoSb, whose gaps reach 2.2 eV, it fell short of all 14 measured coefficients, typically by a third."}, "notes": ["BoltzTraP2 interpolated the bands from 142 k-points that symmetry leaves distinct, and misses further points near the edges by about 1 meV.", "Each mass is that of one parabolic band with as many electrons and the same conductivity or Seebeck coefficient.", "The values without an axis are for grains of all orientations side by side.", "While one sign of carrier conducts, the coefficient depends on how the relaxation time changes with energy, and not on its length. The second set of values has scattering in proportion to the density of states, which in doped crystals missed measurements by more, nearly always falling short, and sometimes had the wrong sign.", "The highest power factor is sought among the dopings of 10¹⁷ to 10²¹ per cm³ that give the coefficient the carriers' own sign, and leave the Fermi level within 0.5 eV of the gap.", "Doping only moves the Fermi level in the static crystal's bands, which is crude at 10²¹ per cm³. Phonon drag and polarons are left out, and whether the crystal can be so doped or so heated isn't calculated.", "The remaining notes are on the crystal's structure and ground state.", "The gap in r²SCAN is typically 20 to 30% too narrow, by our tests."], "caution": "Some of these results are doubtful; see the notes after them.", "values": {"net_doping_per_cm3": [1e+18, 1e+19, 1e+20, 1e+21], "seebeck_coefficient_microvolt_per_K": {"300 K": [-372, -184, -55, null], "600 K": [-462, -268, -103, null], "900 K": [-516, -320, -142, null]}, "seebeck_coefficient_with_scattering_by_density_of_states_microvolt_per_K": {"300 K": [-322, -143, -33, null], "600 K": [-412, -221, -68, null], "900 K": [-465, -270, -100, null]}, "seebeck_coefficient_by_axis_microvolt_per_K": {"a": {"300 K": [-371, -183, -54, null], "600 K": [-461, -266, -102, null], "900 K": [-514, -318, -140, null]}, "b": {"300 K": [-372, -184, -55, null], "600 K": [-462, -268, -103, null], "900 K": [-516, -320, -142, null]}, "c": {"300 K": [-372, -185, -56, null], "600 K": [-463, -269, -104, null], "900 K": [-518, -322, -143, null]}}, "conductivity_over_relaxation_time_1e18_per_ohm_m_s": {"300 K": [0.071, 0.71, 6.6, null], "600 K": [0.069, 0.69, 6.5, null], "900 K": [0.067, 0.67, 6.4, null]}, "conductivity_over_relaxation_time_by_axis_1e18_per_ohm_m_s": {"a": {"300 K": [0.07, 0.7, 6.4, null], "600 K": [0.068, 0.67, 6.3, null], "900 K": [0.065, 0.65, 6.2, null]}, "b": {"300 K": [0.072, 0.71, 6.7, null], "600 K": [0.07, 0.69, 6.6, null], "900 K": [0.068, 0.68, 6.5, null]}, "c": {"300 K": [0.072, 0.71, 6.8, null], "600 K": [0.07, 0.69, 6.7, null], "900 K": [0.068, 0.68, 6.6, null]}}, "fermi_level_above_the_conduction_band_bottom_eV": {"300 K": [-0.04, 0.03, 0.19, null], "600 K": [-0.15, -0.02, 0.18, null], "900 K": [-0.27, -0.08, 0.16, null]}, "conductivity_mass_in_electron_masses": {"300 K": [0.4, 0.4, 0.42, null], "600 K": [0.41, 0.41, 0.43, null], "900 K": [0.42, 0.42, 0.44, null]}, "seebeck_mass_in_electron_masses": {"300 K": [0.39, 0.39, 0.4, null], "600 K": [0.39, 0.39, 0.4, null], "900 K": [0.4, 0.4, 0.41, null]}, "highest_power_factor_over_relaxation_time_1e10_W_per_m_K2_s": {"300 K": 2.6, "600 K": 7.2, "900 K": 13}, "doping_at_that_power_factor_per_cm3": {"300 K": 2e+19, "600 K": 6e+19, "900 K": 1e+20}, "seebeck_coefficient_at_that_power_factor_microvolt_per_K": {"300 K": -130, "600 K": -130, "900 K": -134}, "gap_of_these_bands_eV": 3.15}, "structure": {"cell": {"a": 5.866, "b": 7.356, "c": 6.004}, "sites": [["Zn", "4a", 0.0285, 0.0037, 0], ["Zn", "4a", 0.0877, 0.6522, 0.2461], ["N", "4a", 0.0846, 0.1242, 0.7369], ["F", "4a", 0.0782, 0.5373, 0.5702]], "relaxed_in": "r²SCAN", "starting_structure": "a guess, made by putting other elements into another crystal's structure, and relaxing or resizing it with learned potentials"}, "ground_state": {"method": "r²SCAN", "program": "dft", "energy_above_hull_meV_per_atom": 8, "magnetic_order": "none"}, "notes_on_the_results": {"notes": ["The bands are r²SCAN's, corrected by a fit to HSE06's own levels at 38 k-points. Near the edges the fit misses a point that is left out of it by about 1 meV, on average.", "The bands have a gap of 3.15 eV, against a gap of 2.03 eV in r²SCAN with spin–orbit coupling.", "Within 0.3 eV of their bottom, the conduction bands have minima at Γ (one valley).", "A null Seebeck coefficient at one doping is where the Fermi level would lie over 0.5 eV beyond the gap, which wasn't calculated.", "The remaining notes are on the crystal's structure and ground state.", "The crystal lies 8 meV per atom above another structure of this formula, one from our own calculations in space group Pbam."]}, "run_times": {"this_property": ["r²SCAN+SOC single point with band energies, 4 runs (16 atoms, 36 k-points): from 12 s (bands at 8 k-points) to 52 s (bands at 105 k-points) on 16 vCPUs (AMD EPYC), summing to 1.9 min.", "Gaussian-process model of a hybrid's correction to the bands, 3 runs: 1 to 2 s each on 4 vCPUs (AMD EPYC), summing to 4 s.", "HSE06+SOC single point with band energies, 3 runs (16 atoms, 3×3×3 k-mesh, light settings): from 94 s (bands at 9 k-points) to 1.8 min (bands at 12 k-points) on 32 vCPUs (AMD EPYC), summing to 4.9 min.", "BoltzTraP2, band interpolation and Boltzmann transport (16 atoms, 12 bands, 142 irreducible k-points): 5 s on 4 vCPUs (AMD EPYC).", "BoltzTraP2, band interpolation and search for valleys (16 atoms, 12 bands, 142 irreducible k-points): 3 s on 4 vCPUs (AMD EPYC).", "Together these used 3.2 vCPU-hours."]}}